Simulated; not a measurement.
{"formula": "Y2AgSi2", "space_group": "P4/mbm", "property": "relaxed structure and formation energy", "method": {"name": "r²SCAN", "program": "dft", "known_error": "On alloys and other crystals with few anions or none in our tests, it missed measured formation enthalpies by 0.05 eV per atom and volumes by 1.5% on average. Its competing phases and elements may have used any of our builds. Put on one zero, their energies agreed within 0.13 meV per atom in nine of ten, but about one magnetic run in fifty ended in another state."}, "notes": ["A learned potential took the relaxation's first steps, and DFT finished it. No distortion of lower symmetry was looked for, except any that an order of spins or orbitals brings, so the crystal may be unstable against one.", "The hull is built from a list of measured and predicted phases of these elements, in the same method. Most of those were relaxed by a learned potential and then loosely by DFT, which in a few left the potential's cell as it was.", "In our tests the cohesive energies of 22 transition metals missed by 0.4 eV per atom on average, and a compound carries its elements' errors in proportion.", "The states at the Fermi level are averaged over about 0.1 eV.", "The formation energy is relative to hcp Y (ferromagnetic in r²SCAN, unlike the real metal; the moments lower that metal by about 40 meV per Y atom), fcc Ag and diamond Si.", "Our list of phases has no other structure of this formula, so none was compared."], "values": {"formation_energy_eV_per_atom": -0.707, "energy_above_hull_meV_per_atom": 38, "cohesive_energy_eV_per_atom": 4.8, "band_gap_eV": 0.0, "states_at_fermi_level_per_eV_per_atom": 0.5, "unenhanced_sommerfeld_coefficient_mJ_per_K2_per_mol_of_atoms": 1.18, "density_g_per_cm3": 5.44, "volume_Å3_per_atom": 20.86, "magnetic_order": "none", "dimensions_of_bonding": 3, "is_polar": false, "nearest_neighbours_Å": {"Si–Si": 2.38, "Ag–Si": 2.79, "Y–Si": 2.93}, "neighbours": {"Y": "6 Si (2 at 2.93 and 4 at 3.00 Å), 4 Ag at 3.35 Å and 5 Y (1 at 3.49 and 4 at 3.64 Å)", "Ag": "4 Si at 2.79 Å and 8 Y at 3.35 Å", "Si": "1 Si at 2.38 Å, 2 Ag at 2.79 Å and 6 Y (2 at 2.93 and 4 at 3.00 Å)"}, "lowest_mixture_of_other_formulas": [{"formula": "YAgSi", "space_group": "P-62m", "share_of_atoms": 0.6, "formation_energy_eV_per_atom": -0.641, "structure_is_from": "the Materials Project"}, {"formula": "YSi", "space_group": "Cmcm", "share_of_atoms": 0.4, "formation_energy_eV_per_atom": -0.9, "structure_is_from": "the Materials Project"}], "energy_above_that_mixture_meV_per_atom": 38}, "structure": {"cell": {"a": 6.994, "c": 4.266}, "sites": [["Y", "4g", 0.1766, 0.6766, 0], ["Ag", "2b", 0, 0, 0.5], ["Si", "4h", 0.3797, 0.8797, 0.5]], "relaxed_in": "r²SCAN", "before_relaxation": {"source": "a calculated one from the Open Quantum Materials Database", "space_group": "P4/mbm", "cell": {"a": 7.011, "c": 4.241}, "sites": [["Y", "4g", 0.1767, 0.6767, 0], ["Ag", "2b", 0, 0, 0.5], ["Si", "4h", 0.3797, 0.8797, 0.5]]}}, "notes_on_the_results": {"notes": ["The relaxed crystal is itself among the listed phases, one from OQMD.", "No lower state came from starting with parallel or opposed spins."]}, "run_times": {"relaxation_and_ground_state": ["The learned potential PET-MAD, first guess at the structure, which DFT may not use (10 atoms): 12 s on 4 vCPUs (Intel Xeon).", "r²SCAN single point, 10 runs: from 7 s (10 atoms, 48 k-points, spin-polarised) to 26 s (20 atoms, 72 k-points, spin-polarised, light settings) on 4 vCPUs (AMD EPYC), summing to 2.6 min.", "r²SCAN single point (20 atoms, 72 k-points, spin-polarised, light settings): 17 s on 16 vCPUs (AMD EPYC).", "r²SCAN relaxation (10 atoms, 180 k-points, 5 steps): 18 s on 4 vCPUs (AMD EPYC).", "r²SCAN single point with band energies (10 atoms, 216 k-points, bands at 128 k-points): 10 s on 16 vCPUs (AMD EPYC).", "Together these used 20 vCPU-minutes."]}}